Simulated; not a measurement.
{"formula": "C12H8O3S", "space_group": "P-1", "property": "relaxed structure and formation energy", "method": {"name": "r²SCAN+rVV10", "program": "dft", "known_error": "On molecular and organic crystals with hydrogen in our tests, none with a Hubbard U, it put 14 formation energies 0.1 eV per atom below their measured enthalpies, and made volumes 5% too small, on average. Its competing phases and elements may have used any of our builds. Put on one zero, their energies agreed within 0.13 meV per atom in nine of ten, but about one magnetic run in fifty ended in another state."}, "notes": ["The hull is built from a list of measured and predicted phases of these elements, in the same method. Most of those were relaxed by a learned potential and then loosely by DFT, which in a few left the potential's cell as it was.", "The formation energy leaves out zero-point energy, which matters with so much hydrogen.", "The cohesive energy is relative to free atoms, and not to free molecules.", "An organic compound can lie far above the hull and still keep, since its bonds change only over high barriers.", "The groups are judged by their atoms' distances, and leave out bonds to metals.", "A label such as C1 counts that element's sites, in the structure's order.", "The formation energy is relative to graphite, H₂ molecules, O₂ molecules and orthorhombic S₈.", "Our list of phases has no other structure of this formula, so none was compared.", "In a crystal of molecules, the gap in r²SCAN+rVV10 was typically 35 to 45% narrower than by G₀W₀ in our tests."], "structure": {"cell": {"a": 7.065, "b": 7.848, "c": 8.849, "alpha": 102.29, "beta": 97.36, "gamma": 94.03}, "sites": [["C", "2i", 0.1357, 0.3817, 0.2417], ["C", "2i", 0.1434, 0.2332, 0.305], ["C", "2i", 0.1758, 0.3731, 0.0917], ["C", "2i", 0.1912, 0.0779, 0.2187], ["C", "2i", 0.2241, 0.2164, 0.0034], ["C", "2i", 0.2331, 0.0692, 0.0677], ["C", "2i", 0.299, 0.9931, 0.7459], ["C", "2i", 0.3055, 0.8735, 0.8417], ["C", "2i", 0.3176, 0.9377, 0.5881], ["C", "2i", 0.3359, 0.7005, 0.7812], ["C", "2i", 0.3444, 0.7652, 0.5272], ["C", "2i", 0.3543, 0.647, 0.6252], ["H", "2i", 0.0938, 0.5021, 0.3077], ["H", "2i", 0.1083, 0.2389, 0.4218], ["H", "2i", 0.1714, 0.4878, 0.0418], ["H", "2i", 0.1936, 0.9592, 0.2627], ["H", "2i", 0.3124, 0.0327, 0.5155], ["H", "2i", 0.3448, 0.6104, 0.8584], ["H", "2i", 0.3604, 0.7234, 0.4049], ["H", "2i", 0.3755, 0.5112, 0.58], ["O", "2i", 0.1114, 0.2642, 0.7231], ["O", "2i", 0.2812, 0.9108, 0.9949], ["O", "2i", 0.4558, 0.3171, 0.8233], ["S", "2i", 0.2746, 0.2145, 0.815]], "relaxed_in": "r²SCAN+rVV10", "before_relaxation": {"source": "a measured one from the Crystallography Open Database", "space_group": "P-1", "cell": {"a": 7.207, "b": 7.957, "c": 8.936, "alpha": 102.47, "beta": 95.49, "gamma": 93.4}, "sites": [["C", "2i", 0.1331, 0.3833, 0.241], ["C", "2i", 0.1422, 0.239, 0.3051], ["C", "2i", 0.173, 0.3723, 0.092], ["C", "2i", 0.1912, 0.0853, 0.2204], ["C", "2i", 0.2227, 0.2172, 0.0048], ["C", "2i", 0.2327, 0.0738, 0.0699], ["C", "2i", 0.2983, 0.992, 0.7485], ["C", "2i", 0.3064, 0.8761, 0.8445], ["C", "2i", 0.3168, 0.9345, 0.5921], ["C", "2i", 0.3378, 0.7051, 0.7853], ["C", "2i", 0.3448, 0.7646, 0.5331], ["C", "2i", 0.3561, 0.6507, 0.6311], ["H", "2i", 0.0994, 0.489, 0.3], ["H", "2i", 0.1144, 0.2466, 0.408], ["H", "2i", 0.1667, 0.4708, 0.0481], ["H", "2i", 0.1967, 0.9872, 0.2648], ["H", "2i", 0.3101, 0.0132, 0.5259], ["H", "2i", 0.3466, 0.6262, 0.8512], ["H", "2i", 0.3563, 0.7254, 0.4265], ["H", "2i", 0.3767, 0.5335, 0.5909], ["O", "2i", 0.1129, 0.2592, 0.7294], ["O", "2i", 0.2835, 0.9158, 0.9981], ["O", "2i", 0.4467, 0.3097, 0.8187], ["S", "2i", 0.2721, 0.2114, 0.8161]]}}, "values": {"formation_energy_eV_per_atom": -0.159, "energy_above_hull_meV_per_atom": 269, "cohesive_energy_eV_per_atom": 5.28, "band_gap_eV": 3.33, "gap_is_direct": false, "least_direct_gap_eV": 3.34, "density_g_per_cm3": 1.63, "volume_Å3_per_atom": 9.85, "magnetic_order": "none", "covalent_groups_of_non_metals_per_formula_unit": {"C12H8O3S": 1}, "dimensions_of_bonding": 0, "is_polar": false, "nearest_neighbours_Å": {"C–H": 1.08, "C–O": 1.36, "C–C": 1.38, "O–S": 1.45}, "neighbours": {"C1, C2, C3, C4, C9, C10, C11 and C12": "1 H at 1.08 to 1.09 Å and 2 C at 1.38 to 1.40 Å (C–C–C 119 to 121°)", "C5 and C7": "2 C at 1.39 to 1.40 Å (120° apart) and 1 S at 1.74 to 1.75 Å", "C6 and C8": "1 O at 1.36 Å and 2 C at 1.39 to 1.40 Å", "H1, H2, H3, H4, H5, H6, H7 and H8": "1 C at 1.08 to 1.09 Å", "O1 and O3": "1 S at 1.45 Å", "O2": "2 C at 1.36 Å (122° apart)", "S": "2 O at 1.45 Å (116° apart) and 2 C at 1.74 and 1.75 Å"}, "lowest_mixture_of_other_formulas": [{"formula": "C", "share_of_atoms": 0.479}, {"formula": "H2O", "space_group": "R-3", "share_of_atoms": 0.375, "formation_energy_eV_per_atom": -1.067, "structure_is_from": "the Materials Project"}, {"formula": "CH4", "space_group": "I-43m", "share_of_atoms": 0.104, "formation_energy_eV_per_atom": -0.258, "structure_is_from": "the Materials Project"}, {"formula": "S", "share_of_atoms": 0.042}], "energy_above_that_mixture_meV_per_atom": 269}, "measured": ["Measured at 150 K: a = 7.207 Å, b = 7.957 Å, c = 8.936 Å, α = 102.47°, β = 95.49° and γ = 93.40° (Hendsbee et al., Acta Crystallographica C, 2011; COD 2018306). The relaxed volume is 4.7% smaller. In the measured cell, the relaxed fractional coordinates put every atom but H within 0.09 Å of its measured place, and every H within 0.22 Å. A measured place of H is often rough, above all where it was found with X-rays, which hardly see H and put it too near the atom that it is bonded to.", "Measured: volume 10.34 Å³/atom (150 K, diffraction)."], "notes_on_the_results": {"notes": ["DFT reaches this structure both by itself and after a learned potential has taken the relaxation's first steps. No distortion of lower symmetry was looked for, except any that an order of spins or orbitals brings, so the crystal may be unstable against one.", "The strongest bonds, judged by their lengths, form separate C₁₂H₈O₃S groups, and the shortest contact between those is H–H at 2.22 Å. Between atoms other than H it is O–O at 3.19 Å.", "No moments survive from a start with parallel spins.", "The band gap is indirect, from a point near k = (0.33, 0.4, −0.23) to the zone-boundary point k = (0.5, −0.5, 0). At their nearest, the two edges' k-points lie 0.27 Å⁻¹ apart. The least direct gap lies at the zone-boundary point k = (0.5, −0.5, 0). Here k is in the reciprocal axes of the conventional cell."]}, "run_times": {"relaxation_and_ground_state": ["The learned potential PET-MAD, first guess at the structure, which DFT may not use (48 atoms): 43 s on 4 vCPUs (AMD EPYC).", "r²SCAN+rVV10 single point, 2 runs (48 atoms, spin-polarised): 11 s (24 k-points) and 14 s (3×3×3 k-mesh) on 16 vCPUs (AMD EPYC).", "r²SCAN+rVV10 relaxation, 5 runs (48 atoms): from 11 s (18 k-points, 5 steps) to 37 s (3×3×3 k-mesh, 16 steps) on 16 vCPUs (AMD EPYC), summing to 97 s.", "r²SCAN+rVV10 single point with band energies, 3 runs (48 atoms, 24 k-points): from 12 s (bands at 38 k-points) to 27 s (bands at 108 k-points) on 16 vCPUs (AMD EPYC), summing to 53 s.", "Together these used 50 vCPU-minutes."]}}